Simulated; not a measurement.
{"formula": "BaCu2SnSe4", "space_group": "I222", "property": "refractive index and optical absorption", "method": {"name": "r²SCAN+rVV10 by independent particles, moved to HSE06's gap, without excitons, local fields, phonons or spin–orbit coupling", "program": "dft", "known_error": "In our tests on 54 crystals with direct gaps over 1.2 eV, it missed the refractive index measured below the gap by 3% on average, while Abbe numbers were about a quarter too high, and absorption near the edge was often only half the measured."}, "notes": ["The onsets share the error of HSE06's gap. In our tests on 80 compounds of Cu or Ag, HSE06 missed the measured gap by 0.35 eV on average, and was usually too narrow.", "Coordinates of k are in the reciprocal axes of the conventional cell.", "The remaining notes are on the crystal's structure and ground state.", "r²SCAN+rVV10 puts Cu's and Ag's filled d levels too high, so such a compound's gap is typically 0.6 to 1.1 eV too narrow, and can close."], "caution": "Some of these results are doubtful; see the notes after them.", "structure": {"cell": {"a": 6.651, "b": 7.697, "c": 8.343}, "sites": [["Ba", "2a", 0, 0, 0], ["Cu", "4j", 0, 0.5, 0.1565], ["Sn", "2c", 0, 0, 0.5], ["Se", "8k", 0.2283, 0.1833, 0.3221]], "relaxed_in": "r²SCAN+rVV10", "starting_structure": "a calculated one from the Alexandria database"}, "values": {"refractive_index_at_long_wavelengths": 2.63, "electronic_permittivity": 6.91, "refractive_index_at_589_nm": 2.99, "refractive_index_at_589_nm_by_polarisation": {"along a": 3.19, "along b": 2.89, "along c": 2.86}, "birefringence_at_long_wavelengths": 0.194, "birefringence_at_589_nm": 0.334, "abbe_number": null, "onset_of_direct_absorption_at_1_per_μm_eV": 2.05, "onset_above_band_gap_eV": 0.72, "onset_of_direct_absorption_at_10_per_μm_eV": 2.52, "direct_absorption_at_589_nm_per_μm": 1.2, "efficiency_of_an_ideal_solar_cell_0.5_μm_thick_by_direct_absorption_percent": 18.6}, "ground_state": {"method": "r²SCAN+rVV10", "program": "dft", "energy_above_hull_meV_per_atom": 46, "magnetic_order": "none"}, "notes_on_the_results": {"notes": ["Every transition is moved up by 0.74 eV, which makes the least direct gap 1.33 eV, as in HSE06. That is also its band gap.", "The transition across r²SCAN+rVV10's least direct gap, at the zone-boundary point k = (0, 0, 1), is weak: its Kane energy 2|p|²/m is 0.12 eV, as a mean over polarisations (0.00 along a, 0.00 along b and 0.35 along c). The first transition at that point whose mean Kane energy is 1 eV or more lies 1.56 eV higher.", "Direct absorption that is under 1 per μm, but can still matter in a thick piece, begins at the least direct gap of 1.33 eV.", "Some polarisation reaches 1 per μm at 1.91 eV, and at 2.27 eV all of them do, a spread of 0.36 eV. By axis, it is first reached at 1.91 eV along a, 2.27 eV along b and 2.08 eV along c.", "Up to 8 eV, the mean ε₂, smoothed by 0.1 eV, has 5 peaks, of which the lowest in energy and the most prominent are 3.1 at 2.6 eV, 8.4 at 3.4 eV, 7.6 at 5.0 eV and 8.6 at 6.7 eV.", "Light of 589 nm lies above the direct gap, so the index there is the real part of a complex one, which we haven't tested and which can change fast with the wavelength. The mean index rises by 0.3543 from 656 to 486 nm, for an Abbe number of 5.6, which doesn't count, since the crystal absorbs at or near those wavelengths.", "Sunlight (AM1.5G) offers 35.3 mA/cm² above the band gap of 1.33 eV, of which a film 500 nm thick on a mirror, with no reflection at its front, absorbs 19.9. With only the radiative loss of a perfect absorber with that gap, a film's efficiency would be 18.6%. That is as uncertain as the absorption near the edge.", "The shift exceeds the gap that it corrects, so the strength of the absorption near the edge is uncertain.", "The remaining notes are on the crystal's structure and ground state.", "Another structure of this formula, a measured one (COD 4000567) in space group Ama2, lies 42 meV per atom below the crystal."]}, "run_times": {"this_property": ["HSE06 single point with band energies (8 atoms, 4×4×4 k-mesh, bands at 2 k-points): 29 s on 16 vCPUs (AMD EPYC).", "r²SCAN+rVV10 single point with independent-particle optics (8 atoms, 144 k-points, 72-point k-mesh for the optics, 107 bands, k·p interpolation between the k-points): 64 s on 4 vCPUs (AMD EPYC).", "r²SCAN+rVV10 single point with independent-particle optics (8 atoms, 144 k-points, 1 k-point for the optics, 18 empty bands): 38 s on 4 vCPUs (AMD EPYC).", "Together these used 15 vCPU-minutes."]}}